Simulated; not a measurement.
{"formula": "MgF2", "space_group": "P4_2/mnm", "property": "the electronic and static permittivities, Born charges and optical vibrations at Γ", "method": {"name": "the dielectric response, starting from the crystal as relaxed in B3LYP", "program": "our DFT code", "run_in": "B3LYP", "as_run": ["Our DFT code calculated the response to a field and the vibrations at Γ by perturbation theory in B3LYP, for the relaxed crystal."], "by_quantity": ["birefringence: B3LYP, of the electrons alone, at long wavelengths; in size", "refractive index: B3LYP, of the electrons alone, at long wavelengths"], "in_general": "Perturbation theory gives the electronic permittivity and, except in most magnets, the Born charges. Where it can't take the ground state's functional, another stands in. Harmonic vibrations give the ions' part. Against measurements, r²SCAN's electronic permittivity was typically 5% off (HSE06's 2%), at worst 31% high or 66% low, and the top frequency 3%. Across 120 crystals, r²SCAN's static permittivity was typically 4% off below 20, and 21% above. Our DFT code gives the electrons' response and force constants. A repeat uses VASP. Our own scripts take slopes where runs give only forces or Berry phases, impose symmetry and sum rules, find the modes, and apply Gonze and Lee's formulas."}, "notes": ["Our DFT code calculated the response to a field and the vibrations at Γ by perturbation theory in B3LYP, for the relaxed crystal."], "values": {"electronic_permittivity": 1.91, "static_permittivity": 5.3, "refractive_index": 1.383, "birefringence": 0.013, "lowest_optical_vibration_at_Γ_in_cm⁻¹": 99, "highest_vibration_at_Γ_without_the_longitudinal_shift_in_cm⁻¹": 506, "highest_vibration_at_Γ_with_the_longitudinal_shift_in_cm⁻¹": 609}, "structure": {"cell": {"a": 4.659, "c": 3.063}, "sites": [["Mg", "2a", 0, 0, 0], ["F", "4f", 0.3032, 0.3032, 0]], "relaxed_in": "B3LYP", "starting_structure": "a measured one from the Crystallography Open Database"}, "notes_on_the_results": {"notes": ["Electronic permittivity ε∞, with the ions held: 1.90 in the plane of a and b and 1.94 along c, with a mean of 1.91. Well below the gap and above the vibrations, the mean gives a refractive index of 1.383, and the birefringence is 0.013, with the higher index for a field along c.", "Born charges in e, as means over directions: Mg +2.02, F −1.01 (principal values −1.20, −1.04 and −0.79).", "Static permittivity, with the ions free and the cell held: 5.57 in the plane of a and b and 4.90 along c, with a mean of 5.35. Of the 3.43 that the ions add to the mean, 1.44 comes from the vibration at 250 cm⁻¹ (kinetic energy 70% F and 30% Mg), 0.99 from that at 383 cm⁻¹ (61% Mg and 39% F) and 0.62 from that at 436 cm⁻¹ (57% F and 43% Mg). The polar vibrations' mean frequency, weighted by what each adds and taken over inverse squares, is 311 cm⁻¹.", "Optical vibrations at Γ, without the longitudinal shift, in cm⁻¹: 99, 208, 250* (×2), 282 (×2), 304, 383*, 391, 396* (×2), 406, 436* (×2), 506. Those marked * are infrared-active. The lowest one's kinetic energy is 100% F, and the highest one's 100% F. With the field that a long polar wave brings, the highest frequency in any direction is 609 cm⁻¹, and that vibration's kinetic energy is 61% Mg and 39% F."]}, "run_times": {"this_calculation": ["Our DFT code, B3LYP DFPT Γ-point phonons with their ground state (6 atoms, 128 k-points): 55 s on 16 vCPUs (Intel Xeon).", "Our DFT code, B3LYP single point (6 atoms, 48 k-points): 3 s on 16 vCPUs (Intel Xeon).", "Our DFT code, B3LYP DFPT permittivity and Born charges with their ground state (6 atoms, 48 k-points): 15 s on 16 vCPUs (Intel Xeon).", "Together these used 19 vCPU-minutes."]}}